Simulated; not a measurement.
{"material": "amorphous Co₅₈Nb₁₆Si₁₆B₁₀", "nominal_atomic_percent": {"B": 10.0, "Co": 58.0, "Nb": 16.0, "Si": 16.0}, "how_its_cells_were_made": "The learned potential PET-OMat-S 1.0 cooled 4 melts of about 100 atoms (starting temperature 3100 to 3300 K) at 85 to 90 K/ps, with its pressure corrected to DFT's, to 45% of their starting temperature, and then to 300 K in a few ps. VASP, in r²SCAN at one k-point, with collinear spin from a ferromagnetic start, then relaxed each glass's atoms and volume at 0 K. So fast a quench leaves more disorder than a real glass has, and the composition may really crystallise or unmix.", "cell": "Number 3 of 4. One cell's values scatter about the glass's.", "atoms_in_the_cell": {"B": 10, "Co": 58, "Nb": 16, "Si": 16}, "structure": {"method": "A learned potential's quench, relaxed in r²SCAN by VASP.", "cubic_cell_side_angstrom": 10.472, "positions_angstrom": {"B": [[6.54, 5.54, 4.61], [1.3, 10.07, 1.71], [3.18, 1.16, 3.92], [1.25, 7.21, 9.78], [8.83, 1.79, 2.89], [0.25, 7.1, 8.4], [6.88, 9.59, 4.35], [8.3, 4.16, 6.81], [2.76, 9.16, 2.29], [8.94, 6.85, 3.58]], "Co": [[3.18, 3.02, 4.53], [5.74, 0.5, 7.65], [9.2, 7.57, 5.46], [3.26, 0.68, 1.93], [10.35, 4.04, 6.5], [9.22, 8.39, 8.15], [8.19, 0.52, 8.63], [5.62, 8.99, 5.99], [5.07, 1.76, 3.61], [4.96, 3.38, 8.21], [3.85, 9.61, 7.77], [6.32, 0.8, 5.38], [2.88, 7.1, 8.4], [9.33, 5.9, 7.53], [6.95, 7.58, 4.19], [1.81, 1.85, 0.51], [8.53, 5.31, 5.07], [0.09, 8.49, 0.45], [9.84, 6.24, 9.99], [2.62, 3.34, 6.97], [0.56, 2.43, 8.34], [4.08, 0.66, 9.71], [6.45, 1.91, 9.64], [2.02, 9.56, 6.26], [5.23, 4.26, 3.83], [4.94, 5.1, 1.39], [6.22, 4.53, 6.25], [9.65, 3.46, 3.75], [6.69, 8.66, 8.34], [4.83, 9.4, 0.99], [1.13, 8.89, 8.47], [9.77, 2.52, 1.29], [2.46, 5.54, 5.83], [3.55, 7.44, 1.93], [7.04, 2.49, 7.3], [4.83, 6.42, 5.3], [5.35, 6.15, 9.17], [7.15, 4.83, 8.33], [7.24, 0.7, 3.16], [7.61, 5.43, 0.36], [7.3, 5.53, 2.79], [1.28, 3.81, 2.31], [8.72, 9.1, 3.72], [2.77, 7.72, 4.29], [4.46, 2.62, 0.32], [2.09, 10.03, 3.92], [8.59, 7.52, 1.71], [0.55, 3.94, 10.46], [8.35, 9.06, 10.31], [2.16, 0.68, 8.24], [2.8, 4.25, 0.46], [1.35, 6.24, 1.02], [9.19, 0.97, 4.73], [3.88, 0.67, 5.76], [10.34, 0.01, 7.3], [0.26, 5.81, 4.2], [9.62, 10.39, 2.04], [8.01, 0.98, 0.65]], "Nb": [[0.84, 1.54, 3.05], [8.83, 3.42, 9.38], [7.41, 2.98, 4.68], [8.06, 9.75, 6.37], [7.01, 6.87, 6.65], [2.52, 9.15, 10.45], [0.88, 7.37, 6.27], [7.07, 3.18, 1.82], [2.84, 5.47, 3.23], [9.62, 5.14, 1.83], [10.37, 0.4, 9.99], [6.14, 7.37, 0.86], [1.39, 5.04, 8.44], [0.64, 7.93, 2.83], [4.74, 9.49, 3.56], [1.26, 1.51, 5.84]], "Si": [[3.6, 7.84, 6.38], [0.07, 9.63, 4.98], [4.92, 2.73, 5.92], [7.23, 9.4, 1.9], [4.21, 5.37, 7.28], [2.83, 2.78, 9.12], [3.7, 3.11, 2.34], [6.34, 10.15, 9.94], [4.69, 8.3, 9.32], [9.2, 2.01, 6.86], [5.58, 0.98, 1.51], [6.0, 4.1, 10.11], [5.22, 6.58, 3.16], [3.42, 6.36, 10.47], [7.79, 6.9, 9.2], [1.21, 3.87, 4.73]]}}, "density": {"method": "The volume that VASP's r²SCAN gave after the learned potential's quench.", "known_error": "Against 31 measured amorphous metals it was 3% high on average, and its root-mean-square error in a change was 9%.", "g_per_cm3": 7.9}}